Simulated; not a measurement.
{"formula": "V2Te2O9", "space_group": "Fdd2", "property": "spontaneous polarisation and its reversal", "method": {"name": "r²SCAN, by the Berry phase along a path from a relaxed non-polar structure, at 0 K", "program": "The DFT code, with our own scripts for that structure, the path, the branch and the barrier", "known_error": "No measurement tests this route's polarisation, but those of 22 ferroelectric phases were typically 28% from the measured ones in our tests."}, "notes": ["The polarisation by this route is the change from the reference, a non-polar structure halfway to the reversed crystal, on the one branch that the Berry phase follows over 11 points of a path from there to the crystal, which are interpolated and not relaxed. It is the charge that this route carries, and one that moves other atoms, or turns whole molecules, can give another size or the opposite sign.", "The reference was relaxed with its symmetry held, and is given with its own axes, origin and order of sites.", "The reference is the top of the path. Another route could be easier.", "The ideal field comes from the path's steepest slope of the energy against the polarisation, with the whole crystal turning over at once. Real crystals switch at far lower fields, by moving the walls between domains, if they don't break down first.", "References were sought only in the crystal's primitive cell. An antipolar order that needs a larger cell wasn't tried, and could lie far lower, even below the crystal.", "Beside a near reference, a far one is taken for the top of the polar well only where a firm path with a low barrier leads to it.", "The values leave out spin–orbit coupling.", "The remaining notes are on the crystal's structure and ground state.", "In our tests on thirteen oxides of pentavalent V, the gap in r²SCAN was from 13% narrower than the measured one to 30% wider, and more often wider."], "caution": "Some of these results are doubtful; see the notes after them.", "structure": {"cell": {"a": 6.82, "b": 28.246, "c": 7.191}, "sites": [["V", "16b", 0.0518, 0.1594, 0], ["Te", "16b", 0.0668, 0.2024, 0.4535], ["O", "8a", 0, 0, 0.1203], ["O", "16b", 0.0036, 0.0961, 0.2053], ["O", "16b", 0.0221, 0.3055, 0.7089], ["O", "16b", 0.035, 0.108, 0.8248], ["O", "16b", 0.1053, 0.2022, 0.8634]], "relaxed_in": "r²SCAN", "starting_structure": "a measured one from the Crystallography Open Database"}, "values": {"spontaneous_polarisation_μC_per_cm2": null, "switching_barrier_upper_bound_meV_per_atom": 281, "polar_well_depth_upper_bound_meV_per_atom": 281, "ideal_switching_field_upper_bound_MV_per_cm": 53.7, "polarisation_by_this_route_μC_per_cm2": 113, "its_components_along_the_axes_μC_per_cm2": {"c": -113}, "quanta_between_branches_μC_per_cm2": {"c": 33.3}, "shifts_along_the_polarisation_Å": {"V": 0.26, "Te": 0.59, "O1": -0.61, "O2": 0.18, "O3": 0.11, "O4": 0.12, "O5": -0.11}, "reference_band_gap_eV": 0.26, "reference_energy_above_the_crystal_meV_per_atom": 281, "reference_structure": {"space_group": "Fddd", "origin_choice": 2, "cell": {"a": 6.398, "b": 6.655, "c": 27.681}, "sites": [["V", "16g", 0.125, 0.125, 0.2844], ["Te", "16g", 0.125, 0.125, 0.4222], ["O", "8a", 0.125, 0.125, 0.125], ["O", "32h", 0.0628, 0.3134, 0.9276], ["O", "32h", 0.086, 0.3198, 0.0253]]}}, "ground_state": {"method": "r²SCAN", "program": "dft", "energy_above_hull_meV_per_atom": 0, "magnetic_order": "none"}, "notes_on_the_results": {"notes": ["The polarisation is given as this route's and not as the crystal's, since the route breaks covalent bonds of O, and so doesn't show that a field could reverse the crystal.", "The shifts of the crystal's sites run from the reference to the crystal, and are measured from the mean of the O atoms. The largest shift in any direction is 0.75 Å, of Te.", "The path has a gap at every point that was calculated.", "The search went on to far references, which take a large shear, or a shift of over 1.2 Å for some atom or 0.56 Å as a root mean square. Their paths' values are printed only for comparison, since a real crystal may well not switch by so long a route.", "A far one, in space group C2/c, lies 31.8 meV per atom above the crystal. Its unrelaxed path's barrier is 737 meV per atom, and it carries 96.0 μC/cm².", "A far one, in space group C2/c, lies 442 meV per atom above the crystal. It gives no polarisation, since it has no gap, or one under 0.15 eV, in r²SCAN (whose gaps are usually too narrow)."]}, "run_times": {"this_property": ["r²SCAN relaxation, 7 runs (26 atoms): from 9 s (30 k-points, 2 steps) to 72 s (32 k-points, 17 steps) on 16 vCPUs (Intel Xeon), summing to 3.8 min.", "r²SCAN single point with band energies, 5 runs (26 atoms): from 11 s (30 k-points, bands at 15 k-points) to 29 s (30 k-points, bands at 49 k-points) on 16 vCPUs (Intel Xeon), summing to 86 s.", "r²SCAN single point with Berry-phase polarisation, 34 runs (26 atoms): from 13 s to 75 s (both of those: 5×5×5 k-mesh) on 16 vCPUs, summing to 16 min.", "The learned potential PET-OMat, screening of polarisation-switching paths (26 atoms, 2 paths): 21 s on 4 vCPUs (AMD EPYC).", "r²SCAN single point, 2 runs (26 atoms): 14 s (100 k-points) and 26 s (300 k-points) on 16 vCPUs (Intel Xeon).", "Together these used 5.7 vCPU-hours."]}}